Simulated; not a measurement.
{"formula": "FrEuO2", "space_group": "P6_3/mmc", "property": "effective masses", "method": {"name": "r²SCAN without spin–orbit coupling or phonons, as the bare bands' conductivity masses, averaged over each edge's carriers at 300 K", "program": "The DFT code and BoltzTraP2 26.3.1", "known_error": "We have no test on magnets or on bands as narrow as its electrons', whose masses depend strongly on the functional, and whose real carriers often hop as small polarons."}, "notes": ["A carrier's mass is the harmonic mean over directions.", "The distance to the next band is the least at one k-point, among the states within 0.1 eV of the edge.", "A density-of-states mass is that of one band with both spins which would hold as many carriers.", "Spin–orbit coupling on its heavy atoms can change the masses markedly.", "The moments are held in their order, which a real crystal may have lost at 300 K. Another order, even of nearly the same energy, can halve or double a heavy mass.", "Values are capped at 50 mₑ. A heavier mass is only rough, and the interpolation's noise can make it far too light.", "The remaining notes are on the crystal's structure and ground state.", "Nearly all the compounds of Fr from which the hull is built are copies of like elements' compounds, so a missing competing phase is likelier than usual.", "r²SCAN puts Eu's filled 4f levels too high, which narrows the gap of a compound of divalent Eu or closes it, and its volume can be 5% too small. It also binds trivalent Eu too weakly, by about 0.6 eV for each Eu atom beyond its usual error, in our test against measurement.", "Beside the open 4f shell of trivalent Ce, Eu or Yb, the gap in r²SCAN usually opens at the 4f levels, and was 4 to 8 times too narrow in our tests on five oxides.", "r²SCAN can choose the wrong magnetic order, or give one to a crystal that really has none."], "caution": "Some of these results are doubtful; see the notes after them.", "structure": {"cell": {"a": 3.665, "c": 13.828}, "sites": [["Fr", "2c", "1/3", "2/3", 0.25], ["Eu", "2a", 0, 0, 0], ["O", "4f", "1/3", "2/3", 0.5806]], "relaxed_in": "r²SCAN", "starting_structure": "a guess, made by putting other elements into another crystal's structure, with its cell estimated from like compounds, by learned potentials and a fit to DFT's volumes"}, "values": {"electron_mass_mₑ": 4.2, "electron_masses_by_direction_mₑ": {"in the ab plane": 4.0, "along c": 4.5}, "electron_density_of_states_mass_mₑ": 3.7, "effective_density_of_conduction_states_at_300_K_per_cm3": 1.8e+20, "conduction_bottom_at": "K", "distance_to_the_next_conduction_band_of_its_spin_eV": 0.0, "distance_to_the_conduction_bottom_of_the_other_spin_eV": 2.2, "hole_mass_mₑ": 2.5, "hole_masses_by_direction_mₑ": {"in the ab plane": 1.6, "along c": "over 50"}, "hole_density_of_states_mass_mₑ": 4.3, "effective_density_of_valence_states_at_300_K_per_cm3": 2.2e+20, "valence_top_at": "Γ", "distance_to_the_next_valence_band_of_its_spin_eV": 0.0, "distance_to_the_valence_top_of_the_other_spin_eV": 1.22}, "ground_state": {"method": "r²SCAN", "program": "dft", "energy_above_hull_meV_per_atom": 0, "magnetic_order": "ferromagnetic", "kind_of_order_is_decided_in_this_method": false}, "notes_on_the_results": {"notes": ["Holes, whose edge lies at Γ: 1.65 mₑ in the ab plane and 150 along c, with a harmonic mean of 2.46. Their density-of-states mass, that of one band with both spins which would hold as many carriers as all their valleys do, is 4.25 mₑ. Two bands of one spin meet at the edge, to within 5 meV. The other spin's edge lies about 1.22 eV lower.", "The gap of these bands, 0.24 eV, is well under HSE06's, 3.02, so their edges may be other states than the real ones, or have other shapes.", "The remaining notes are on the crystal's structure and ground state.", "Its Eu has a moment of about 6 μB, which marks it as trivalent, or nearly so. The real trivalent ion has no moment in its ground state, since its orbital moment, which is left out here, cancels its spin. r²SCAN also puts its one empty majority-spin 4f level at or just above the Fermi level, which closes any real gap or makes it far too narrow.", "The magnetic order is undecided, since the lowest states are too close to rank with confidence."]}, "run_times": {"this_property": ["r²SCAN single point with band energies (8 atoms, 400 k-points, bands at 32 k-points, spin-polarised): 1.7 min on 4 vCPUs (Intel Xeon).", "r²SCAN single point with band energies, 4 runs (8 atoms, 400 k-points, spin-polarised): from 21 s (bands at 55 k-points) to 48 s (bands at 320 k-points) on 16 vCPUs (Intel Xeon), summing to 2.4 min.", "BoltzTraP2, band interpolation and Boltzmann transport (8 atoms, 6 bands, 157 irreducible k-points): 4 s on 4 vCPUs (AMD EPYC).", "Together these used 45 vCPU-minutes."]}}